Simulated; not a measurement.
{"formula": "CrO2", "space_group": "P4_2/mnm", "property": "sound speeds, the Debye temperature, and rough estimates of the thermal conductivity", "method": {"name": "Christoffel's equation for sound, starting from the crystal as relaxed in PBE", "program": "dft", "run_in": "PBE", "by_quantity": ["Debye temperature, longitudinal speed of sound, transverse speed of sound: PBE, from the elastic constants"], "in_general": "The elastic constants, from strained cells in the ground state's own method, give the speeds and the Debye temperature. Cahill's model gives the conductivity of a glass, and Slack's formula a rough one for the crystal, with no scattering calculated and the anharmonicity guessed from Poisson's ratio. In our test on 51 measured crystals, with r²SCAN's elastic constants, Slack's was typically off by a factor of 2.6, either way. The ground state's own program gives the stresses. Our own scripts fit the elastic constants to them, and apply the published formulas.", "caveats": ["The ground state's runs didn't search the filling of the open d or f shell, so a state of lower energy, perhaps with a gap, may have been missed."]}, "structure": {"cell": {"a": 4.444, "c": 2.921}, "sites": [["Cr", "2a", 0, 0, 0], ["O", "4f", 0.3036, 0.3036, 0]], "relaxed_in": "PBE", "starting_structure": "a measured one from the Crystallography Open Database"}, "values": {"longitudinal_sound_speed_of_a_polycrystal_in_km/s": 8.98, "shear_sound_speed_of_a_polycrystal_in_km/s": 4.94, "Debye_mean_of_the_sound_speeds_in_km/s": 5.41, "highest_sound_speed_in_any_direction_in_km/s": 9.85, "lowest_sound_speed_in_any_direction_in_km/s": 3.15, "acoustic_impedance_of_a_polycrystal_in_MRayl": 43.4, "Debye_temperature_from_the_elastic_constants_in_K": 757, "least_lattice_thermal_conductivity_at_300_K_by_Cahill's_model_in_W/(m_K)": 1.59, "lattice_thermal_conductivity_at_300_K_by_Slack's_formula_in_W/(m_K)": null}, "notes_on_the_results": {"notes": ["Sound, from the elastic constants by the DFT code's PBE: in a polycrystal 8.98 km/s lengthwise and 4.94 in shear, from a bulk modulus of 233 GPa, a shear modulus of 118 GPa and a density of 4.83 g/cm³. Its acoustic impedance is 43.4 MRayl.", "The three waves' speeds in km/s are 7.84, 6.74 and 5.23 along a; 9.85, 5.23 and 5.23 along c. Over all directions they range from 3.15 to 9.85.", "Debye temperature: 757 K, from a mean speed of 5.41 km/s, which is over the single crystal's directions and weights the slowest waves most.", "Cahill's model gives 1.59 W/(m K) at 300 K for the conductivity that its lattice would have as a glass, which is roughly the least that it could have.", "In PBE it is a metal, whose electrons carry and scatter heat, so Slack's estimate is left out."]}, "run_times": {"this_calculation": ["PBE relaxation in a fixed cell for the elastic constants, 5 runs (6 atoms, 5,175 k-points, spin-polarised): from 7 s (1 step) to 58 s (4 steps) on 16 vCPUs, summing to 2.8 min."]}}